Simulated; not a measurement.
{"formula": "K4Au8Ga", "space_group": "C2/m", "property": "Bader charges", "method": {"name": "r²SCAN, with Bader's analysis of the density", "program": "our DFT code", "known_error": "In our tests on over 100 crystals, our DFT code's and VASP's mean charges of an element differed by 0.01 e in the median, and by about 0.3 e at most, in perchlorates, where our DFT code's match a calculation with all the electrons."}, "notes": ["Sites are numbered by element in the order of the structure's list, and are given only where an element's atoms differ by 0.05 e or more.", "A Bader charge is not an oxidation state: in a salt it's usually smaller, and in an alloy it also counts how the atoms share the space.", "Our own script averages the atoms' charges, and gives any maximum of the density on a bond between two like atoms of a non-metal or metalloid to those atoms.", "Electrons between the atoms, as in an electride, count as an atom's unless the density has a maximum there.", "The values leave out spin–orbit coupling."], "values": {"mean_charges_e": {"K": 0.78, "Au": -0.46, "Ga": 0.58}, "charges_of_unlike_sites_e": {"Au1": -0.36, "Au2": -0.38, "Au3": -0.65, "Au4": -0.64, "Au5": -0.34, "Au6": -0.32, "Au7": -0.53}, "mean_basin_volumes_Å3": {"K": 20.9, "Au": 28.3, "Ga": 17.1}}, "structure": {"cell": {"a": 21.019, "b": 5.691, "c": 11.018, "beta": 97.21}, "sites": [["K", "4i", 0.0144, 0, 0.3343], ["K", "4i", 0.2159, 0, 0.398], ["K", "4i", 0.2756, 0, 0.0928], ["K", "4i", 0.4533, 0, 0.1575], ["Au", "2a", 0, 0, 0], ["Au", "2d", 0, 0.5, 0.5], ["Au", "4i", 0.1243, 0, 0.9262], ["Au", "4i", 0.2908, 0, 0.7676], ["Au", "4i", 0.4008, 0, 0.6481], ["Au", "8j", 0.1023, 0.2501, 0.1321], ["Au", "8j", 0.1175, 0.2621, 0.5786], ["Ga", "4i", 0.1739, 0, 0.7363]], "relaxed_in": "r²SCAN", "starting_structure": "a calculated one from the Materials Project"}, "ground_state": {"method": "r²SCAN", "program": "our DFT code", "energy_above_hull_meV_per_atom": 0, "magnetic_order": "none"}, "run_times": {"this_property": ["Our DFT code, r²SCAN single point with Bader charges (26 atoms, 162 k-points): 2.4 min on 16 vCPUs (Intel Xeon)."]}}